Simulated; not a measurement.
{"formula": "C7H13NO4", "space_group": "Pc", "property": "effective masses", "method": {"name": "r²SCAN+rVV10 without spin–orbit coupling or phonons, as the bare bands' conductivity masses, averaged over each edge's carriers at 300 K", "program": "The DFT code and BoltzTraP2 26.3.1"}, "notes": ["A carrier's mass is the harmonic mean over directions.", "The distance to the next band is the least at one k-point, among the states within 0.1 eV of the edge.", "Coordinates of k are in the reciprocal axes of the conventional cell.", "The remaining notes are on the crystal's structure and ground state.", "In a crystal of molecules, the gap in r²SCAN+rVV10 was typically 35 to 45% narrower than by G₀W₀ in our tests."], "caution": "Some of these results are doubtful; see the notes after them.", "values": {"electron_mass_mₑ": 5.0, "electron_masses_by_direction_mₑ": {"at 12° from a": 3.3, "along b": 4.0, "at 12° from the normal to the ab plane": 25}, "electron_density_of_states_mass_mₑ": 5.5, "effective_density_of_conduction_states_at_300_K_per_cm3": 3.3e+20, "conduction_bottom_at": "zone-boundary point k = (0, 0.5, 0)", "distance_to_the_next_conduction_band_eV": 0.0, "hole_mass_mₑ": 7.4, "hole_masses_by_direction_mₑ": {"along b": 3.6, "at 4° from c": 9.5, "at 4° from the normal to the bc plane": 38}, "hole_density_of_states_mass_mₑ": 9.7, "effective_density_of_valence_states_at_300_K_per_cm3": 7.6e+20, "valence_top_at": "near k = (0.5, 0.5, −0.17)", "distance_to_the_next_valence_band_eV": 0.0}, "structure": {"cell": {"a": 7.155, "b": 6.902, "c": 8.997, "beta": 118.18}, "sites": [["C", "2a", 0, 0.0335, 0], ["C", "2a", 0.1093, 0.226, 0.0779], ["C", "2a", 0.2724, 0.201, 0.5507], ["C", "2a", 0.3072, 0.2677, 0.0593], ["C", "2a", 0.4588, 0.0966, 0.1122], ["C", "2a", 0.7065, 0.3828, 0.5109], ["C", "2a", 0.8528, 0.4489, 0.0897], ["H", "2a", 0.1581, 0.2148, 0.2123], ["H", "2a", 0.1927, 0.3016, 0.4457], ["H", "2a", 0.2082, 0.2184, 0.8172], ["H", "2a", 0.3915, 0.2751, 0.6641], ["H", "2a", 0.3905, 0.3897, 0.142], ["H", "2a", 0.5, 0.0502, 0.2406], ["H", "2a", 0.6028, 0.1392, 0.1076], ["H", "2a", 0.5435, 0.435, 0.4609], ["H", "2a", 0.7276, 0.3161, 0.4103], ["H", "2a", 0.7335, 0.2761, 0.6085], ["H", "2a", 0.8502, 0.0265, 0.0046], ["H", "2a", 0.9428, 0.4568, 0.9056], ["H", "2a", 0.966, 0.0171, 0.8683], ["O", "2a", 0.127, 0.1228, 0.6004], ["O", "2a", 0.2542, 0.3291, 0.8936], ["O", "2a", 0.3647, 0.0595, 0.4954], ["O", "2a", 0.8679, 0.3701, 0.219], ["N", "2a", 0.9615, 0.3861, 0.0116]], "relaxed_in": "r²SCAN+rVV10", "starting_structure": "a measured one from the Crystallography Open Database"}, "ground_state": {"method": "r²SCAN+rVV10", "program": "dft", "energy_above_hull_meV_per_atom": 185, "magnetic_order": "none"}, "notes_on_the_results": {"notes": ["HSE06 puts the valence top at zone-boundary point k = (0, 0.5, 0), so the holes' masses may differ from these.", "The remaining notes are on the crystal's structure and ground state.", "Its volume ends 8% smaller than in the measured structure from which it began. The calculation leaves out thermal and zero-point expansion."], "on_the_method": {"known_error": "We have no test on crystals of molecules or on bands as narrow as its electrons' and holes', whose masses depend strongly on the functional, and whose real carriers often hop as small polarons."}}, "run_times": {"this_property": ["r²SCAN+rVV10 single point with band energies, 6 runs (50 atoms, 24 k-points): from 12 s (bands at 1 k-point) to 82 s (bands at 320 k-points) on 16 vCPUs (Intel Xeon), summing to 5.3 min.", "BoltzTraP2, band interpolation and Boltzmann transport (50 atoms, 9 bands, 401 irreducible k-points): 5 s on 4 vCPUs (Intel Xeon).", "Together these used 85 vCPU-minutes."]}}